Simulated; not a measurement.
{"formula": "NaFe(SeO3)2", "space_group": "Pnma", "property": "relaxed structure and formation energy", "method": {"name": "r²SCAN+U (U = 2.5 eV on Fe)", "program": "dft", "known_error": "On oxides and halides with a U in our tests, it missed measured formation enthalpies by 0.03 eV per atom and volumes by 1% on average. Its competing phases and elements may have used any of our builds. Put on one zero, their energies agreed within 0.13 meV per atom in nine of ten, but about one magnetic run in fifty ended in another state."}, "notes": ["A learned potential took the relaxation's first steps, and DFT finished it. No distortion of lower symmetry was looked for, except any that an order of spins or orbitals brings, so the crystal may be unstable against one.", "The hull is built from a list of measured and predicted phases of these elements, in the same method. Most of those were relaxed by a learned potential and then loosely by DFT, which in a few left the potential's cell as it was.", "The energies of the metals with a U, and of O₂, F₂ and Cl₂, each have a shift that is fitted to measured formation enthalpies.", "A label such as Se1 counts that element's sites, in the structure's order.", "The formation energy is relative to bcc Na, Fe's fitted energy, trigonal Se and O₂'s fitted energy.", "Our list of phases has no other structure of this formula, so none was compared.", "In our tests on oxides, the gap in r²SCAN with a U missed measured ones by 0.5 eV on average, and was about as often too wide as too narrow.", "r²SCAN+U can choose the wrong magnetic order, or give one to a crystal that really has none."], "values": {"formation_energy_eV_per_atom": -1.355, "energy_above_hull_meV_per_atom": 0, "band_gap_eV": 2.48, "gap_is_direct": false, "least_direct_gap_eV": 2.5, "density_g_per_cm3": 4.12, "volume_Å3_per_atom": 13.42, "magnetic_order": "antiferromagnetic", "kind_of_order_is_decided_in_this_method": true, "net_moment_μB_per_formula_unit": 0.0, "dimensions_of_bonding": 3, "is_polar": false, "nearest_neighbours_Å": {"Se–O": 1.69, "Fe–O": 1.97, "Na–O": 2.46}, "neighbours": {"Na": "8 O at 2.46 to 2.83 Å", "Fe": "6 O (1 at 1.97, 3 at 2.03 and 2 at 2.04 Å) [FeO₆ octahedron, angles 83 to 96°]", "Se1 and Se2": "3 O at 1.69 to 1.71 Å [SeO₃ trigonal pyramid]", "O1": "1 Se at 1.70 Å, 1 Fe at 2.03 Å (Se–O–Fe 127°) and 2 Na at 2.83 Å", "O2": "1 Se at 1.69 Å and 1 Fe at 1.97 Å (Se–O–Fe 128°)", "O3": "1 Se at 1.71 Å, 1 Fe at 2.04 Å (Se–O–Fe 132°) and 2 Na at 2.46 and 2.55 Å", "O4": "1 Se at 1.71 Å, 1 Fe at 2.03 Å (Se–O–Fe 133°) and 1 Na at 2.77 Å"}, "shortest_distances_of_other_pairs_Å": {"Na–Fe": 3.49, "Na–Na": 3.87}, "lowest_mixture_of_other_formulas": [{"formula": "Fe2(SeO3)3", "space_group": "P6_3/m", "share_of_atoms": 0.7, "formation_energy_eV_per_atom": -1.183}, {"formula": "Na2SeO3", "space_group": "P2_1/c", "share_of_atoms": 0.3, "formation_energy_eV_per_atom": -1.647, "structure_is_from": "the Materials Project"}], "energy_above_that_mixture_meV_per_atom": -32}, "structure": {"cell": {"a": 12.56, "b": 5.383, "c": 7.939}, "sites": [["Na", "4c", 0.1104, 0.25, 0.0129], ["Fe", "4c", 0.3994, 0.25, 0.201], ["Se", "4c", 0.2075, 0.25, 0.4927], ["Se", "4c", 0.4315, 0.25, 0.7883], ["O", "4c", 0.3386, 0.25, 0.4374], ["O", "4c", 0.4795, 0.25, 0.9878], ["O", "8d", -0.0005, 0.0086, 0.8002], ["O", "8d", 0.2111, 0.0022, 0.6268]], "relaxed_in": "r²SCAN+U (U = 2.5 eV on Fe)", "before_relaxation": {"source": "a calculated one from the Materials Project", "space_group": "Pnma", "cell": {"a": 12.762, "b": 5.459, "c": 8.053}, "sites": [["Na", "4c", 0.1137, 0.25, 0.0104], ["Fe", "4c", 0.399, 0.25, 0.2021], ["Se", "4c", 0.2065, 0.25, 0.4948], ["Se", "4c", 0.4323, 0.25, 0.7873], ["O", "4c", 0.3372, 0.25, 0.4375], ["O", "4c", 0.4775, 0.25, 0.9885], ["O", "8d", 0, 0.0074, 0.8002], ["O", "8d", 0.211, 0.0015, 0.6286]]}}, "notes_on_the_results": {"notes": ["Through its 8 O, Na shares edges with 2 Na, 4 Fe and 3 Se, and corners with 2 Na and 2 Se. Through its 6 O, Fe shares edges with 4 Na, and corners with 6 Se. Through its 3 O, Se1 shares edges with 2 Na, and corners with 3 Fe. Through its 3 O, Se2 shares an edge with 1 Na, and corners with 2 Na and 3 Fe.", "The relaxed crystal is itself among the listed phases, one from the Materials Project, and the Materials Project or the COD lists a sample in its space group.", "Occupations of the d shells' natural orbitals, out of 1 for each spin, with U = 2.5 eV on Fe: Fe, majority 1.00 × 2, 0.99 × 3 and minority 0.24 × 2, 0.09, 0.08 × 2.", "The band gap is indirect, from a point near k = (0, 0.17, 0) to the zone-boundary point k = (0, 0, 0.5). The least direct gap lies at Γ. Here k is in the reciprocal axes of the conventional cell."]}, "run_times": {"relaxation_and_ground_state": ["The learned potential PET-OMat, first guess at the structure, which DFT may not use (40 atoms): 9 s on 4 vCPUs (Intel Xeon).", "r²SCAN+U single point, 16 runs (spin-polarised): from 13 s (40 atoms, 30 k-points, light settings) to 44 s (40 atoms, 105 k-points) on 16 vCPUs (AMD EPYC), summing to 5.9 min.", "r²SCAN+U single point (40 atoms, 24 k-points, light settings): 22 s on 4 vCPUs (AMD EPYC).", "r²SCAN+U relaxation (40 atoms, 24 k-points, spin-polarised, 7 steps): 43 s on 16 vCPUs (AMD EPYC).", "r²SCAN+U single point with band energies, 2 runs (40 atoms, 105 k-points, spin-polarised): 87 s (bands at 53 k-points) and 91 s (bands at 73 k-points) on 16 vCPUs (AMD EPYC).", "Together these used 2.6 vCPU-hours."]}}